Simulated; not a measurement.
{"formula": "CaGa2VO6", "space_group": "C2/c", "property": "altermagnetism and spin splitting", "method": {"name": "r²SCAN+U (U = 1 eV on V)", "program": "dft", "known_error": "Its classing of a given order agreed with a second analysis for all 137 antiferromagnets in our tests, so it is as sure as the calculated order and structure."}, "notes": ["These values belong to the calculated collinear order, which may well not be the real one, and another order would have others.", "In the calculated order, spins are opposed in all of the V–V pairs at 4.32 Å and in none at 5.20 Å. The real crystal's pattern can be another.", "The remaining notes are on the crystal's structure and ground state.", "r²SCAN+U can choose the wrong magnetic order, or give one to a crystal that really has none.", "A U can give moments to a compound with one d electron that really has none, as it does the metal SrVO₃, and VO₂, whose ions really pair."], "caution": "The crystal's structure or ground state is in some doubt; see the notes after the results.", "structure": {"cell": {"a": 8.958, "b": 10.802, "c": 5.975, "beta": 115.71}, "sites": [["Ca", "4e", 0, 0.1016, 0.25], ["Ga", "8f", 0.1342, 0.4226, 0.1726], ["V", "4e", 0, 0.8031, 0.25], ["O", "8f", 0.1016, 0.2571, 0.0553], ["O", "8f", 0.1206, 0.4402, 0.4748], ["O", "8f", 0.1272, 0.0826, 0.6885]], "relaxed_in": "r²SCAN+U (U = 1 eV on V)", "starting_structure": "a calculated one from the Alexandria database"}, "values": {"is_altermagnet": false, "largest_spin_moment_within_a_sphere_μB": 0.74}, "ground_state": {"method": "r²SCAN+U", "program": "dft", "energy_above_hull_meV_per_atom": 89, "magnetic_order": "antiferromagnetic", "kind_of_order_is_decided_in_this_method": false}, "notes_on_the_results": {"notes": ["It isn't an altermagnet, since a translation takes one spin's atoms to the other's, which makes the two spins' bands the same at every k-point. None of the orders that were searched is one.", "The remaining notes are on the crystal's structure and ground state.", "The magnetic order is undecided, since the lowest states are too close to rank with confidence.", "The gap depends on the order: in r²SCAN+U and on the same k-points, another state, with a net moment of 1.0 μB per formula unit, has a gap that is 0.16 eV narrower."]}}